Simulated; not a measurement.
{"formula": "K2Mn2Si3O9", "space_group": "Pc", "property": "orbital make-up of the electronic states", "method": {"name": "r²SCAN+U (U = 1.7 eV on Mn), with Löwdin's projections of the states", "program": "our DFT code", "known_error": "In our tests on eleven compounds of Cr to Ni, VASP's U, which acts on other orbitals than our DFT code's, gave the d states 1 to 9 points more of the valence edge, in one made the lowest empty state another band's, and moved the d states' centre up by up to 0.4 eV and the anion's p down by up to 0.6 in the five where those were compared, while another choice of orbitals often changes a share by 10 to 60% of itself."}, "notes": ["Our DFT code projects the states on free atoms' orbitals, made orthogonal by Löwdin's method, and our own script averages over energy, so counts and shares are approximate.", "A shell's centre is the mean energy of the middle 80% of its filled states, over all its element's atoms, and its marks are the means around their 10% and 90% points. Its count includes its share of the bonds, so a formally empty shell has one too.", "What a shell has below the lowest energy that is counted, as in the 2s bands of N, O and F, is left out, so its count can be short.", "Energies are from the valence-band top, and states are counted down to −12 eV, or −17 for K 3p. A shell may have gaps between its marks, so its centre is a mean and needn't be a level. Weight in a distant band can pull a mark far out, and the centre too.", "The U lowers the filled states of the shell that it acts on and raises the empty ones, so these figures depend on its size.", "The shares of the highest filled and the lowest empty state are means over any states that are degenerate with them. Those within 0.3 eV can differ, since a flatter band nearby can outweigh that state.", "The remaining notes are on the crystal's structure and ground state.", "In our tests on oxides of divalent Mn or Ni, the gap in r²SCAN with a U was mostly too narrow, by up to 1.8 eV.", "r²SCAN+U can choose the wrong magnetic order, or give one to a crystal that really has none."], "caution": "Some of these results are doubtful; see the notes after them.", "values": {"filled_shells": {"K 3p": {"electrons_per_atom": 6.0, "centre_eV": -13.26, "lower_mark_eV": -13.5, "upper_mark_eV": -13.1}, "Mn 3d": {"electrons_per_atom": 5.2, "centre_eV": -2.23, "lower_mark_eV": -4.8, "upper_mark_eV": -0.5}, "Si 3p": {"electrons_per_atom": 0.9, "centre_eV": -5.68, "lower_mark_eV": -8.2, "upper_mark_eV": -3.0}, "O 2p": {"electrons_per_atom": 5.2, "centre_eV": -4.04, "lower_mark_eV": -7.1, "upper_mark_eV": -1.9}}, "shares_within_0.3_eV_of_the_valence_band_top_percent": {"Mn 3d": 54, "O 2p": 40, "Si 3p": 1, "the rest": 4}, "shares_within_0.3_eV_of_the_conduction_band_bottom_percent": {"O 2p": 2, "Mn 3d": 1, "Si 3p": 1, "the rest": 95}, "shares_of_the_highest_filled_state_percent": {"Mn 3d": 53, "O 2p": 43, "Si 3p": 1, "the rest": 4}, "shares_of_the_lowest_empty_state_percent": {"Mn 3d": 1, "Si 3p": 1, "O 2p": 1, "the rest": 98}}, "structure": {"cell": {"a": 6.402, "b": 6.967, "c": 11.745, "beta": 120.36}, "sites": [["K", "2a", 0, 0.1323, 0], ["K", "2a", 0.3911, 0.1486, 0.3713], ["Mn", "2a", 0.4298, 0.3394, 0.6745], ["Mn", "2a", 0.9018, 0.4166, 0.4057], ["Si", "2a", 0.4326, 0.3784, 0.9458], ["Si", "2a", 0.6735, 0.0743, 0.1755], ["Si", "2a", 0.9763, 0.2728, 0.7074], ["O", "2a", 0.0491, 0.3778, 0.6111], ["O", "2a", 0.231, 0.2178, 0.8456], ["O", "2a", 0.2941, 0.4664, 0.4856], ["O", "2a", 0.4308, 0.0418, 0.6397], ["O", "2a", 0.5566, 0.4717, 0.8692], ["O", "2a", 0.6249, 0.2489, 0.0705], ["O", "2a", 0.8069, 0.3839, 0.7497], ["O", "2a", 0.8182, 0.1496, 0.3248], ["O", "2a", 0.8519, 0.0636, 0.644]], "relaxed_in": "r²SCAN+U (U = 1.7 eV on Mn)", "starting_structure": "a calculated one from the Open Quantum Materials Database"}, "ground_state": {"method": "r²SCAN+U", "program": "our DFT code", "energy_above_hull_meV_per_atom": 0, "magnetic_order": "antiferromagnetic"}, "notes_on_the_results": {"notes": ["The highest energy at which K 3p holds most of the states is −13.10 eV, and the next band begins 3.20 eV above that.", "The rest of the states lies in shells that aren't named, such as most elements' outer s, or in no orbital, as between the atoms. At the conduction-band bottom it is so large that the named shells are a poor description. Most metals' empty p shells aren't projected on, so their neighbours' counts and shares take in part of that weight."]}, "run_times": {"this_property": ["Our DFT code, r²SCAN+U single point with density of states (32 atoms, 48 k-points, 432-point k-mesh for the density of states, spin-polarised): 16 min on 16 vCPUs (Intel Xeon)."]}}